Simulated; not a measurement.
{"formula": "BaUZrO6", "space_group": "P-31c", "property": "refractive index and optical absorption", "method": {"name": "r²SCAN with spin–orbit coupling, by independent particles, with the shift that would give HSE06's gap without the coupling, and without excitons, local fields or phonons", "program": "dft", "known_error": "In our tests it missed 15 measured gaps of compounds of Tl, Pb or Bi by 0.4 eV on average, mostly too low, and eight refractive indices were 4% too high."}, "notes": ["Each transition is smeared by 0.1 eV, which limits how well an onset is placed.", "The remaining notes are on the crystal's structure and ground state.", "Where empty 5f levels set the gap, that in r²SCAN can be far narrower than a hybrid functional's, and we haven't tested it against measurement.", "With spin–orbit coupling a gap in r²SCAN is usually too narrow, so it needn't be nearer the real one than the gap without."], "caution": "Some of these results are doubtful; see the notes after them.", "structure": {"cell": {"a": 5.7, "c": 11.068}, "sites": [["Ba", "2b", 0, 0, 0], ["U", "2c", "1/3", "2/3", 0.25], ["Zr", "2d", "2/3", "1/3", 0.25], ["O", "12i", 0.0027, 0.3832, 0.15]], "relaxed_in": "r²SCAN", "starting_structure": "a calculated one from the Alexandria database"}, "values": {"refractive_index_at_long_wavelengths": 1.92, "electronic_permittivity": 3.7, "refractive_index_at_589_nm": 1.96, "refractive_index_at_589_nm_by_polarisation": {"across c": 2.02, "along c": 1.86}, "birefringence_at_long_wavelengths": 0.143, "birefringence_at_589_nm": 0.159, "abbe_number": 30, "onset_of_direct_absorption_at_1_per_μm_eV": 3.95, "onset_above_band_gap_eV": 0.17, "onset_of_direct_absorption_at_10_per_μm_eV": 4.83, "direct_absorption_at_589_nm_per_μm": 0, "efficiency_of_an_ideal_solar_cell_0.5_μm_thick_by_direct_absorption_percent": 0.1}, "ground_state": {"method": "r²SCAN", "program": "dft", "energy_above_hull_meV_per_atom": 74, "magnetic_order": "none"}, "notes_on_the_results": {"notes": ["Every transition is moved up by 1.58 eV, which without the coupling would make the least direct gap 4.13 eV, as in HSE06. The coupling narrows r²SCAN's least direct gap by 0.34 eV, to 2.21 eV, which the shift makes 3.79 eV. It narrows r²SCAN's band gap by 0.32 eV, and the same change turns the 4.10 eV in HSE06 into 3.78 eV.", "The polarisations' onsets lie close together: their spread, from where one reaches 1 per μm to where all do, is 0.02 eV.", "Up to 11 eV, the mean ε₂, smoothed by 0.1 eV, has peaks of 2.9 at 5.9 eV, 3.7 at 7.8 eV and 4.1 at 9.4 eV.", "Without the coupling, by the same functional and shift, absorption would reach 1 per μm at 4.27 eV, which is 0.17 eV above its band gap of 4.10 eV; the index at 589 nm would be 1.97; the Abbe number would be 30.3; a film's efficiency would be 0.0%.", "With an empty 5f shell, the real absorption can begin far under HSE06's gap. UO₃'s begins about 1 eV under it (Wei et al., Chem. Sci. 16, 6744, 2025), and uranyl salts absorb from 2.5 eV (Skrodzki et al., Sci. Rep. 8, 11629, 2018), though our HSE06 gives UO₂F₂ a gap of 5.0 eV. r²SCAN misplaces the f levels of uranium, so the transitions from or to them are unreliable."]}, "run_times": {"this_property": ["HSE06 single point with band energies (18 atoms, 32 k-points, bands at 1 k-point): 50 s on 16 vCPUs (Intel Xeon).", "r²SCAN+SOC single point with band energies (18 atoms, 32 k-points, with a search for the band edges over many further k-points): 20 s on 16 vCPUs (Intel Xeon).", "r²SCAN+SOC single point with independent-particle optics (18 atoms, 48 k-points, 3,072-point k-mesh for the optics, 214 empty bands): 49 min on 32 vCPUs (Intel Xeon).", "r²SCAN single point with independent-particle optics (18 atoms, 48 k-points, 3,072-point k-mesh for the optics, 179 bands): 58 s on 16 vCPUs (AMD EPYC).", "r²SCAN single point with independent-particle optics (18 atoms, 75 k-points, 179 bands, k·p interpolation between the k-points): 2.0 min on 4 vCPUs (Intel Xeon).", "Together these used 27 vCPU-hours."]}}